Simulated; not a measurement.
{"formula": "YNbPt2Sn2", "space_group": "Pmn2_1", "property": "Seebeck coefficient against doping and temperature", "of": {"carriers": "electrons"}, "method": {"name": "Boltzmann equation at a constant relaxation time, on HSE06's bands with spin–orbit coupling, as our own script fitted them to its levels and r²SCAN's", "program": "The DFT code and BoltzTraP2 26.3.1", "known_error": "In our tests on 16 doped crystals with gaps under 1 eV in r²SCAN, it missed 66 measured coefficients by 20 μV/K in the median, and nine in ten by under 70. Our checks add no k-points between the lines that a note describes, so a value can occasionally be off by several times what they show, above all where many bands cross near an edge, as in a supercell."}, "notes": ["In an intermetallic compound of a transition metal, HSE06 can make the gap far too wide.", "Each mass is that of one parabolic band with as many electrons and the same conductivity or Seebeck coefficient. Those are of the electrons alone, and count the undoped crystal's own among them.", "The values without an axis are for grains of all orientations side by side.", "While one sign of carrier conducts, the coefficient depends on how the relaxation time changes with energy, and not on its length. The second set of values has scattering in proportion to the density of states, which in doped crystals missed measurements by more, nearly always falling short, and sometimes had the wrong sign.", "Doping only moves the Fermi level in the static crystal's bands, which is crude at 10²¹ per cm³. Phonon drag and polarons are left out, and whether the crystal can be so doped or so heated isn't calculated.", "The remaining notes are on the crystal's structure and ground state.", "In an intermetallic compound, boride, carbide or silicide of a transition metal, the gap in r²SCAN can be too wide as well as too narrow."], "caution": "Some of these results are doubtful; see the notes after them.", "structure": {"cell": {"a": 4.521, "b": 9.077, "c": 6.426}, "sites": [["Y", "2a", 0, 0.1232, 0], ["Nb", "2a", 0, 0.6225, 0.0083], ["Pt", "2a", 0, 0.3892, 0.2689], ["Pt", "2a", 0, 0.8545, 0.2358], ["Sn", "2a", 0, 0.1292, 0.4931], ["Sn", "2a", 0, 0.6243, 0.5191]], "relaxed_in": "r²SCAN", "starting_structure": "a calculated one from the Open Quantum Materials Database"}, "values": {"net_doping_per_cm3": [1e+18, 1e+19, 1e+20, 1e+21], "seebeck_coefficient_microvolt_per_K": {"300 K": [-527, -331, -154, -51], "600 K": [-634, -437, -248, -103], "900 K": [-423, -498, -310, -143]}, "seebeck_coefficient_with_scattering_by_density_of_states_microvolt_per_K": {"300 K": [-461, -266, -95, -22], "600 K": [-558, -361, -174, -45], "900 K": [-354, -417, -230, -72]}, "seebeck_coefficient_by_axis_microvolt_per_K": {"a": {"300 K": [-534, -338, -160, -54], "600 K": [-641, -444, -254, -106], "900 K": [-308, -500, -315, -145]}, "b": {"300 K": [-510, -314, -132, -16], "600 K": [-595, -397, -205, -74], "900 K": [-518, -460, -269, -124]}, "c": {"300 K": [-528, -332, -158, -54], "600 K": [-641, -444, -255, -106], "900 K": [-516, -506, -316, -146]}}, "conductivity_over_relaxation_time_1e18_per_ohm_m_s": {"300 K": [0.032, 0.32, 3.0, 22], "600 K": [0.027, 0.27, 2.6, 21], "900 K": [0.038, 0.23, 2.3, 19]}, "conductivity_over_relaxation_time_by_axis_1e18_per_ohm_m_s": {"a": {"300 K": [0.036, 0.36, 3.5, 27], "600 K": [0.032, 0.32, 3.1, 26], "900 K": [0.052, 0.29, 2.8, 24]}, "b": {"300 K": [0.018, 0.18, 1.6, 5.2], "600 K": [0.012, 0.12, 1.1, 5.3], "900 K": [0.012, 0.085, 0.79, 5.1]}, "c": {"300 K": [0.043, 0.43, 4.0, 33], "600 K": [0.037, 0.37, 3.6, 31], "900 K": [0.051, 0.33, 3.3, 29]}}, "undoped_seebeck_coefficient_microvolt_per_K": {"600 K": -90, "900 K": -83}, "undoped_seebeck_coefficient_with_scattering_by_density_of_states_microvolt_per_K": {"600 K": -121, "900 K": -43}, "undoped_seebeck_coefficient_by_axis_microvolt_per_K": {"a": {"600 K": 179, "900 K": 87}, "b": {"600 K": -656, "900 K": -325}, "c": {"600 K": -326, "900 K": -257}}, "undoped_conductivity_over_relaxation_time_1e18_per_ohm_m_s": {"600 K": 0.00083, "900 K": 0.029}, "undoped_conductivity_over_relaxation_time_by_axis_1e18_per_ohm_m_s": {"a": {"600 K": 0.0013, "900 K": 0.046}, "b": {"600 K": 0.00023, "900 K": 0.0078}, "c": {"600 K": 0.00094, "900 K": 0.034}}, "undoped_carriers_of_each_sign_per_cm3": {"600 K": 1.7e+16, "900 K": 6.9e+17}, "fermi_level_above_the_conduction_band_bottom_eV": {"300 K": [-0.09, -0.03, 0.05, 0.21], "600 K": [-0.25, -0.13, 0.0, 0.2], "900 K": [-0.41, -0.25, -0.07, 0.17]}, "conductivity_mass_in_electron_masses": {"300 K": [0.88, 0.88, 0.93, 1.3], "600 K": [1.0, 1.0, 1.1, 1.4], "900 K": [1.2, 1.2, 1.2, 1.5]}, "seebeck_mass_in_electron_masses": {"300 K": [1.3, 1.3, 1.4, 1.7], "600 K": [1.5, 1.5, 1.5, 1.9], "900 K": [1.7, 1.7, 1.7, 1.9]}, "highest_power_factor_over_relaxation_time_1e10_W_per_m_K2_s": {"300 K": 7.4, "600 K": 22, "900 K": 40}, "doping_at_that_power_factor_per_cm3": {"300 K": 2e+20, "600 K": 9e+20, "900 K": 1e+21}, "seebeck_coefficient_at_that_power_factor_microvolt_per_K": {"300 K": -114, "600 K": -107, "900 K": -143}, "gap_of_these_bands_eV": 0.93}, "ground_state": {"method": "r²SCAN", "program": "dft", "energy_above_hull_meV_per_atom": 0, "magnetic_order": "none"}, "notes_on_the_results": {"notes": ["The bands are r²SCAN's, corrected by a fit to HSE06's own levels at 38 k-points. Near the edges the fit misses a point that is left out of it by about 8 meV, on average.", "The bands have a gap of 0.93 eV, against a gap of 0.64 eV in r²SCAN with spin–orbit coupling. HSE06 was made self-consistent on a thin k-mesh, which can widen a narrow gap by about 0.05 eV.", "Within 0.3 eV of their bottom, the conduction bands have minima at the zone-boundary point k = (0.5, 0, 0) (one valley, shared by 2 bands), at Γ (one valley, 0.23 eV higher) and at the zone-boundary point k = (0.5, 0, 0) (one valley, 0.30 eV higher). Here k is in the reciprocal axes of the conventional cell. Valleys with a barrier of under 15 meV between them count as one. Where two bands cross, the interpolation can make the crossing look like a valley.", "The sums count the calculated bands' states within 1.2 eV of the band edges, with BoltzTraP2's limit on the Fermi function's argument (fd._FD_XMAX) set to 60. For the second set, our script finds the mean squared velocity at each energy in bins of 0.005 meV, on up to eight randomly shifted k-meshes.", "BoltzTraP2 interpolated the bands from 774 k-points that symmetry leaves distinct, and misses further points near the edges by about 1 meV. The crystal's lattice planes lie up to 9.1 Å apart, so each k-point near a band edge was put on a line of 16 across the zone, at right angles to those planes. As a check, the sums were repeated with lines of half as many, and with a Fourier series that is smoother from one line to the next, each time with other random shifts. That changes the given tables of Seebeck coefficients and conductivities by 3% or less, with a coefficient's size taken as at least 86 μV/K and at most 500.", "The undoped crystal's own electrons and holes change the coefficient by 10 μV/K or more up to 10¹⁸ per cm³ at 900 K, and the second set's often at heavier doping and lower temperature too. Those values hang on the gap, and on giving electrons and holes the same relaxation time.", "The undoped values hang on the gap, and the coefficient above all on the assumption that electrons and holes have the same relaxation time. At 600 K they hold only for a perfect crystal, since a real one's defects can outnumber so few carriers. At 300 K so few carriers cross the gap that they aren't given.", "The highest power factor is sought among the dopings of 10¹⁷ to 10²¹ per cm³ that give the coefficient the carriers' own sign, and leave the Fermi level within 0.5 eV of the gap. At 900 K it is still rising at one of those limits."]}, "run_times": {"this_property": ["r²SCAN+SOC single point with band energies, 8 runs (12 atoms, 80 k-points): from 21 s (bands at 8 k-points) to 55 s (bands at 50 k-points) on 16 vCPUs (AMD EPYC), summing to 5.2 min.", "Gaussian-process model of a hybrid's correction to the bands, 3 runs: 2 to 3 s each on 4 vCPUs (Intel Xeon), summing to 7 s.", "HSE06+SOC single point with band energies, 3 runs (12 atoms, 18 k-points, light settings): from 96 s (bands at 9 k-points) to 1.8 min (bands at 12 k-points) on 32 vCPUs (AMD EPYC), summing to 5.0 min.", "r²SCAN+SOC single point with band energies, 7 runs (12 atoms, 80 k-points): from 79 s to 3.5 min (both of those: bands at 79 k-points) on 16 vCPUs (Intel Xeon), summing to 16 min.", "BoltzTraP2, band interpolation and Boltzmann transport, 3 runs (12 atoms, 28 bands): from 29 s (413 irreducible k-points) to 35 s (774 irreducible k-points) on 4 vCPUs (AMD EPYC), summing to 95 s.", "BoltzTraP2, band interpolation and search for valleys (12 atoms, 28 bands, 224 irreducible k-points): 5 s on 4 vCPUs (AMD EPYC).", "Together these used 8.4 vCPU-hours."]}}